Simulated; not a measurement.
{"formula": "NaCaAlSi2O7", "space_group": "Cmm2", "property": "band gap", "method": {"name": "HSE06, without phonons or spin–orbit coupling, but for the values that name the coupling", "program": "dft"}, "notes": ["HSE06's band edges were sought on its k-mesh, at points where the ground state's bands lie at or near their edges, and where its own levels pointed to a narrower gap. So a place that symmetry doesn't fix is usually taken from those bands, and is only rough.", "Coordinates of k are in the reciprocal axes of the conventional cell."], "structure": {"cell": {"a": 10.757, "b": 10.822, "c": 5.039}, "sites": [["Na", "4d", 0.1568, 0, 0], ["Ca", "4e", 0, 0.3379, 0.031], ["Al", "4c", 0.25, 0.25, 0.5154], ["Si", "4d", 0.3576, 0, 0.5646], ["Si", "4e", 0, 0.143, 0.4703], ["O", "2a", 0, 0, 0.3608], ["O", "2b", 0, 0.5, 0.6989], ["O", "4d", 0.3651, 0, 0.2494], ["O", "4e", 0, 0.1554, 0.7833], ["O", "8f", 0.1198, 0.2084, 0.324], ["O", "8f", 0.2042, 0.3786, 0.7034]], "relaxed_in": "r²SCAN", "starting_structure": "a calculated one from the Materials Project"}, "values": {"band_gap_eV": 6.46, "gap_type": "indirect", "valence_top_at": "near k = (0.42, 0.01, 0.5)", "conduction_bottom_at": "Γ", "least_direct_gap_eV": 6.77, "least_direct_gap_at": "Γ", "band_gap_with_spin_orbit_eV": 6.46}, "ground_state": {"method": "r²SCAN", "program": "dft", "energy_above_hull_meV_per_atom": 5, "band_gap_eV": 5.4, "magnetic_order": "none"}, "notes_on_the_results": {"notes": ["Spin–orbit coupling doesn't change the gap in r²SCAN on this structure, and so is taken not to change HSE06's."], "on_the_method": {"known_error": "In our tests on 19 crystals other than halides to which it gave over 6 eV, HSE06 missed the measured gap, mostly an edge of absorption, by 0.65 eV on average, and was usually too narrow."}}, "run_times": {"this_property": ["HSE06 single point with band energies (24 atoms, 16 k-points, bands at 1 k-point): 17 s on 16 vCPUs (Intel Xeon).", "r²SCAN+SOC single point with band energies (24 atoms, 45 k-points, with a search for the band edges over many further k-points): 45 s on 16 vCPUs (AMD EPYC).", "Together these used 17 vCPU-minutes.", "Of these, the runs added for a study of the band edges with spin–orbit coupling (methods run: r²SCAN+SOC) used 12 vCPU-minutes.", "A calculation may also rest on runs that weren't added for it."]}}